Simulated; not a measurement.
{"material": "Al0.75Sc0.25N with Ga on 8.33% of the cation sites, as a (0001) film at +3% biaxial strain", "series": ["Al0.75Sc0.25N with 4 X on cation sites, in a cell of 48 formula units, as a film at +3% strain: the element X changes", "Al0.75Sc0.25N with 4 Ga on cation sites, in a cell of 48 formula units, as a film: the strain changes", "Al0.75Sc0.25N with n Ga on cation sites, in a cell of 48 formula units, as a film at +3% strain: the number n changes"], "method": "Plane-wave PAW DFT in our DFT code, with static nuclei, in a neutral periodic cell of 48 formula units, Al32Sc12Ga4N48. Structures were searched with the learned potential PET-MAD, which also proposed the steps, and relaxed on r²SCAN+rVV10's forces at the k-point (¼, ¼, ¼). Values in r²SCAN, PBEsol and LDA are each relaxed again in that functional, on its own lattice, and HSE06's are single points on the r²SCAN+rVV10 structures. Energies, gaps and charges are taken on four k-points that include Γ, after a search for lower electronic states, which also tries spin in the main method, and in the others if the gap is narrow. A gap is between the last filled and the first empty level there, a defect's included. The smooth cutoff is centred at 570 eV, or 510 eV in HSE06. The film is a bulk cell with no surfaces, whose plane is held at this strain from the same composition's stress-free wurtzite phase (positive is tensile). Its height is free. The cations are in one fixed quasi-random arrangement. Coordinations are Hoppe's effective ones, with their weighted bond lengths. The dopants' and vacancies' sites aren't searched again in the reversed state, so it can differ in energy. Uniform reversal is a climbing elastic band on which the columns of atoms along c are held in step. The atoms are otherwise free. A barrier is its top over the starting state. That top wasn't tested for a second unstable direction, so a lower way may lie beside it. The polarisation is half the charge that a reversal moves along c, by Berry phases. Those phases, and the images' and the reversed state's energies, are at (¼, ¼, ¼). The steepest slope is the field along c at which the band's own path would run downhill throughout. Nothing is relaxed in a field, so it only estimates the intrinsic coercive field. Real films switch by nuclei and moving walls, at lower fields. The free path holds no atoms, and its barrier depends on the cell's size. It was searched with PET-MAD, on which its way between the saddles rests. The other methods have only the saddle that is highest in the main one.", "known_errors": ["The checks against measurements give mean differences, for r²SCAN+rVV10 unless another method is named. Our marks were set beforehand. A value's is in brackets, and changes between compositions or stresses have to be within 50% of their size, with 80% going the right way.", "The polarisation, against the remanent one of AlScN, AlBN, AlYN, AlGdN, GaScN and ZnMgO films: 7% off on 15 values (mark 10%); the changes are 37% off; 6 of 6 go the right way. This met our marks.", "The steepest slope of a uniform reversal's energy against its polarisation, in stress-free cells, against alloy films' coercive fields: 4.0 times as large on 9 values (mark 50%). This missed our marks. In clamped AlScN it's 6 times. Films switch by nuclei and moving walls.", "That slope's relative changes, against those of coercive fields: the changes are 39% off; 12 of 14 go the right way. This met our marks.", "Barriers have no measured values. Other dopants weren't checked, nor the effects of vacancies.", "VASP's r²SCAN+rVV10 differs by 1% on 6 barriers (of 228 meV per formula unit on average).", "In undoped crystals, on 24 barriers (of 409 meV per formula unit on average), the differences from the RPA are 3% for r²SCAN+rVV10, 4% for r²SCAN, 8% for PBEsol, 4% for LDA and 2% for HSE06.", "The free path is searched twice, the second time harder, and the lower sound one is kept. ", "Our DFT code warns that the Berry phases' mesh is coarse, but 2×2×4 k-points changed 7 polarisations by 0.2% at most.", "Another quasi-random arrangement of the dopants changed 12 uniform barriers by 4% on average, and 19 meV per formula unit at most."], "starting_state": {"r²SCAN+rVV10": {"a_A": 3.32, "c_A": 4.857, "c_over_a": 1.463, "mean_u": 0.4054, "least_and_most_buckling_of_a_column_A": [0.21, 0.54], "volume_per_cation_site_A3": 23.18, "by_element": {"Al": {"coordination": 4.0, "bond_A": 1.924, "bader_charge_e": 2.49}, "Ga": {"coordination": 4.0, "bond_A": 1.977, "bader_charge_e": 1.64}, "Sc": {"coordination": 4.1, "bond_A": 2.107, "bader_charge_e": 1.9}, "N": {"coordination": 3.8, "bond_A": 1.959, "bader_charge_e": -2.27}}, "mean_stress_in_the_plane_GPa": 9.1}, "gap_eV": {"r²SCAN+rVV10": 3.3, "HSE06": 4.18}}, "uniform_reversal": {"by the layered hexagonal structure": {"motion": "Each buckled layer flattens, and buckles the other way.", "barrier_meV_per_formula_unit": {"r²SCAN+rVV10": 126.2, "r²SCAN": 136.2, "PBEsol": 94.1, "LDA": 88.1, "HSE06": 127.8}, "polarisation_uC_per_cm2": {"r²SCAN+rVV10": 98.7, "r²SCAN": 100.0, "PBEsol": 96.0, "LDA": 96.1}, "steepest_slope_as_a_field_there_and_back_MV_per_cm": {"r²SCAN+rVV10": [15.3, 14.8], "r²SCAN": [16.2, 15.5], "PBEsol": [12.1, 11.5], "LDA": [11.7, 11.2]}, "reversed_state's_energy_meV_per_formula_unit": {"r²SCAN+rVV10": 4.2, "r²SCAN": 4.3, "PBEsol": 3.7, "LDA": 3.7}, "r²SCAN+rVV10": {"anions'_mean_travel_against_the_cations_A": 0.918, "effective_charge_of_an_anion_over_that_travel_e": -3.11, "images": {"charge_switched_uC_per_cm2": [0.0, 7.4, 17.2, 29.8, 46.7, 70.2, 99.0, 127.9, 150.0, 166.8, 179.6, 189.8, 197.5], "energy_meV_per_formula_unit": [0.0, 7.1, 26.8, 54.5, 86.0, 114.4, 125.9, 114.0, 87.6, 57.4, 30.2, 10.9, 4.2], "largest_force_left_eV_per_A": 0.03}}, "top": {"r²SCAN+rVV10": {"a_A": 3.32, "c_A": 4.373, "c_over_a": 1.317, "mean_u": 0.5003, "least_and_most_buckling_of_a_column_A": [-0.01, 0.0], "volume_per_cation_site_A3": 20.87, "by_element": {"Al": {"coordination": 4.1, "bond_A": 1.923, "bader_charge_e": 2.52}, "Ga": {"coordination": 3.9, "bond_A": 1.946, "bader_charge_e": 1.7}, "Sc": {"coordination": 4.7, "bond_A": 2.081, "bader_charge_e": 1.87}, "N": {"coordination": 4.2, "bond_A": 1.957, "bader_charge_e": -2.29}}, "mean_stress_in_the_plane_GPa": -10.3}, "gap_eV": {"r²SCAN+rVV10": 2.16, "HSE06": 2.99}}}}, "lowest_free_path_found": {"search": "PET-MAD relaxed 10 paths, towards 1 reversed state. The one that was kept, by its r²SCAN+rVV10 top, began as the route by the layered hexagonal structure, taken by single columns. It has 17 high summits in PET-MAD, of which r²SCAN+rVV10 refined 1.", "barrier_meV_per_formula_unit": {"r²SCAN+rVV10": 56.5, "r²SCAN": 56.1, "PBEsol": 51.2, "LDA": 51.5, "HSE06": 54.8}, "r²SCAN+rVV10": {"barrier_eV_per_cell": 2.71, "barrier_over_the_lowest_uniform_one": 0.45, "columns_at_the_top": {"under a fifth of the way": 14, "on their way": 3, "over four fifths of the way": 7}}, "top": {"r²SCAN+rVV10": {"a_A": 3.32, "c_A": 4.821, "c_over_a": 1.452, "mean_u": 0.4738, "least_and_most_buckling_of_a_column_A": [-0.52, 0.53], "volume_per_cation_site_A3": 23.01, "by_element": {"Al": {"coordination": 3.9, "bond_A": 1.914, "bader_charge_e": 2.5}, "Ga": {"coordination": 4.0, "bond_A": 1.966, "bader_charge_e": 1.65}, "Sc": {"coordination": 4.1, "bond_A": 2.107, "bader_charge_e": 1.9}, "N": {"coordination": 3.8, "bond_A": 1.95, "bader_charge_e": -2.28}}, "mean_stress_in_the_plane_GPa": 6.0}, "gap_eV": {"r²SCAN+rVV10": 2.9, "HSE06": 3.77}}}, "changes": {"from": "Al0.75Sc0.25N with Ga on 8.33% of the cation sites, as a (0001) film at 0% biaxial strain", "the barrier to uniform reversal by the layered hexagonal structure, in meV per formula unit": {"r²SCAN+rVV10": -181.3, "r²SCAN": -179.7, "PBEsol": -173.3, "LDA": -178.9, "HSE06": -179.1, "methods_agree_on_the_sign": "yes"}, "the barrier on the lowest free path found, in meV per formula unit": {"r²SCAN+rVV10": -20.4, "r²SCAN": -18.2, "PBEsol": -22.3, "LDA": -24.6, "HSE06": -19.1, "methods_agree_on_the_sign": "yes"}, "the polarisation that reverses by the layered hexagonal structure, in μC/cm²": {"r²SCAN+rVV10": -19.5, "r²SCAN": -18.4, "PBEsol": -21.1, "LDA": -22.3, "methods_agree_on_the_sign": "yes"}}, "r²SCAN+rVV10_structure_at_the_top_by_the_layered_hexagonal_structure": {"cell_A": [[9.961, 0.0, 0.0], [0.0, 11.502, 0.0], [0.0, 0.0, 8.745]], "fractional_positions": {"Al": "0.9964 0.0058 0.9754; 0.1567 0.2530 0.9812; 0.9983 0.1638 0.2291; 0.1634 0.4134 0.2249; 0.9959 0.0022 0.4767; 0.1569 0.2503 0.4707; 0.9939 0.1665 0.7227; 0.9986 0.4990 0.9750; 0.1599 0.9220 0.2295; 0.9960 0.5008 0.4757; 0.1593 0.7527 0.4779; 0.9942 0.6671 0.7217; 0.1583 0.9191 0.7233; 0.3285 0.1710 0.2285; 0.4997 0.4110 0.2314; 0.5055 0.2469 0.4744; 0.3308 0.4961 0.9790; 0.5044 0.7462 0.9719; 0.5031 0.9203 0.2296; 0.5062 0.7518 0.4803; 0.5061 0.9158 0.7231; 0.8373 0.2490 0.9760; 0.6700 0.1615 0.2336; 0.6725 0.9979 0.4766; 0.8334 0.2475 0.4760; 0.6732 0.1620 0.7204; 0.8360 0.7506 0.9709; 0.8394 0.9193 0.2320; 0.6716 0.5006 0.4765; 0.8366 0.7528 0.4801; 0.6759 0.6719 0.7217; 0.8380 0.9171 0.7199", "Ga": "0.1567 0.4155 0.7259; 0.0003 0.6692 0.2289; 0.8367 0.4145 0.7232; 0.6717 0.5039 0.9768", "Sc": "0.1564 0.7511 0.9759; 0.3307 0.9989 0.9782; 0.5052 0.2502 0.9826; 0.3330 0.9979 0.4753; 0.3269 0.1710 0.7247; 0.5095 0.4172 0.7259; 0.3343 0.6668 0.2270; 0.3282 0.4926 0.4751; 0.3329 0.6711 0.7252; 0.6747 0.9948 0.9761; 0.8342 0.4126 0.2273; 0.6708 0.6701 0.2284", "N": "0.9990 0.0034 0.2284; 0.1598 0.2482 0.2268; 0.9972 0.1646 0.4757; 0.1487 0.4103 0.4664; 0.9975 0.0043 0.7240; 0.1476 0.2532 0.7257; 0.9970 0.1681 0.9766; 0.1622 0.4171 0.9849; 0.0090 0.5058 0.2259; 0.1596 0.7602 0.2313; 0.9983 0.6649 0.4841; 0.1518 0.9147 0.4759; 0.9980 0.5039 0.7250; 0.1516 0.7570 0.7225; 0.9849 0.6579 0.9668; 0.1520 0.9247 0.9768; 0.3326 0.0022 0.2282; 0.5023 0.2443 0.2340; 0.3295 0.1803 0.4716; 0.5129 0.4101 0.4749; 0.3324 0.9886 0.7243; 0.5136 0.2410 0.7232; 0.3196 0.1764 0.9815; 0.5014 0.4262 0.9819; 0.3325 0.4846 0.2246; 0.5013 0.7622 0.2295; 0.3324 0.6771 0.4779; 0.5136 0.9136 0.4781; 0.3239 0.4928 0.7296; 0.5150 0.7539 0.7229; 0.3418 0.6611 0.9767; 0.5016 0.9048 0.9749; 0.6704 0.9976 0.2328; 0.8338 0.2368 0.2316; 0.6692 0.1625 0.4750; 0.8345 0.4143 0.4759; 0.6722 0.9983 0.7204; 0.8323 0.2466 0.7205; 0.6817 0.1686 0.9788; 0.8373 0.4124 0.9749; 0.6559 0.4950 0.2350; 0.8443 0.7599 0.2308; 0.6713 0.6678 0.4802; 0.8360 0.9175 0.4774; 0.6813 0.5109 0.7186; 0.8358 0.7549 0.7202; 0.6717 0.6714 0.9701; 0.8492 0.9096 0.9749"}}, "run_times": ["one route's r²SCAN+rVV10 relaxations and elastic bands in our DFT code, with starts and steps from PET-MAD (96 atoms): 1,440 s on 8 vCPUs (Intel Xeon).", "a search for paths with PET-MAD, and its r²SCAN+rVV10 saddles in our DFT code, 2 runs (96 atoms): 4,964 to 9,679 s each on 16 vCPUs (Intel Xeon).", "r²SCAN+rVV10 single points in our DFT code, with a search for lower electronic states and Bader charges (96 atoms): 448 s on 8 vCPUs (Intel Xeon).", "the phases, bands and saddle relaxed again in r²SCAN, in our DFT code, with steps from PET-MAD (96 atoms): 490 s on 8 vCPUs (Intel Xeon).", "r²SCAN single points in our DFT code, with a search for lower electronic states (96 atoms): 338 s on 8 vCPUs (Intel Xeon).", "the phases, bands and saddle relaxed again in PBEsol, in our DFT code, with steps from PET-MAD (96 atoms): 323 s on 8 vCPUs (Intel Xeon).", "PBEsol single points in our DFT code, with a search for lower electronic states (96 atoms): 84 s on 8 vCPUs (Intel Xeon).", "the phases, bands and saddle relaxed again in LDA, in our DFT code, with steps from PET-MAD (96 atoms): 338 s on 8 vCPUs (Intel Xeon).", "LDA single points in our DFT code, with a search for lower electronic states (96 atoms): 105 s on 8 vCPUs (Intel Xeon).", "HSE06 single points in our DFT code, with a search for lower electronic states (96 atoms): 25 s on one H100.", "r²SCAN+rVV10 single points in our DFT code, with a search for lower electronic states and Berry phases (96 atoms): 371 s on 8 vCPUs (AMD EPYC).", "r²SCAN single points in our DFT code, with a search for lower electronic states and Berry phases (96 atoms): 628 s on 8 vCPUs (Intel Xeon).", "PBEsol single points in our DFT code, with a search for lower electronic states and Berry phases (96 atoms): 174 s on 8 vCPUs (Intel Xeon).", "LDA single points in our DFT code, with a search for lower electronic states and Berry phases (96 atoms): 102 s on 8 vCPUs (AMD EPYC)."]}